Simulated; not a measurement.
{"formula": "BaPt2Al2", "space_group": "P2_1/c", "property": "orbital make-up of the electronic states", "method": {"name": "r²SCAN, with Löwdin's projections of the states", "program": "our DFT code", "known_error": "In our tests on 61 crystals, our DFT code and VASP agreed within 0.05 eV on a centre and 1 point on a share nine times in ten, but another choice of orbitals often changes a share by 10 to 60% of itself, and typically moves a centre by 0.1 eV, or by 0.3 for an early metal's d and 0.7 for a metal's p."}, "notes": ["Our DFT code projects the states on free atoms' orbitals, made orthogonal by Löwdin's method, and our own script averages over energy, so counts and shares are approximate.", "A shell's centre is the mean energy of the middle 80% of its filled states, over all its element's atoms, and its marks are the means around their 10% and 90% points. Its count includes its share of the bonds, so a formally empty shell has one too.", "Energies are from the Fermi level, and states are counted down to −12 eV, or −17 for Ba 5p and Al 3p. A shell may have gaps between its marks, so its centre is a mean and needn't be a level. Weight in a distant band can pull a mark far out, and the centre too.", "Densities of states are of both spins, and are converged to about 5%, except beside narrow peaks and in dips. Those at the Fermi level are averaged over about 0.1 eV, so beside a steep edge they take in its tail.", "The rest of the states lies in shells that aren't named, such as most elements' outer s, or in no orbital, as between the atoms. Most metals' empty p shells aren't projected on, so their neighbours' counts and shares take in part of that weight.", "The empty d shell of Ba is projected on for the shares, and not for the counts.", "The d shell of Ba is wide enough to take in part of the neighbours' states, so its weight at the Fermi level can be too high.", "These states are calculated without spin–orbit coupling, which would split Ba 5p and Pt 5d."], "structure": {"cell": {"a": 8.472, "b": 6.605, "c": 8.218, "beta": 95.37}, "sites": [["Ba", "4e", 0.2339, 0.1086, 0.0007], ["Pt", "4e", 0.1421, 0.6694, 0.1713], ["Pt", "4e", 0.3741, 0.6013, 0.8904], ["Al", "4e", 0.0753, 0.5793, 0.8744], ["Al", "4e", 0.4367, 0.6492, 0.1871]], "relaxed_in": "r²SCAN", "starting_structure": "a calculated one from the Open Quantum Materials Database"}, "values": {"filled_shells": {"Ba 5p": {"electrons_per_atom": 6.0, "centre_eV": -13.72, "lower_mark_eV": -13.9, "upper_mark_eV": -13.2}, "Pt 5d": {"electrons_per_atom": 9.1, "centre_eV": -3.71, "lower_mark_eV": -5.3, "upper_mark_eV": -2.5}, "Al 3p": {"electrons_per_atom": 2.3, "centre_eV": -3.09, "lower_mark_eV": -6.9, "upper_mark_eV": -0.4}}, "states_at_the_fermi_level_per_eV_per_atom": 0.42, "mean_states_per_eV_per_atom_in_ranges_from_the_fermi_level": {"−1.5 to 0 eV": 0.38, "−0.3 to 0 eV": 0.41, "0 to 0.3 eV": 0.34, "0 to 1.5 eV": 0.46}, "shares_at_the_fermi_level_percent": {"Al 3p": 42, "Ba 5d": 24, "Pt 5d": 16, "the rest": 18}, "states_at_the_fermi_level_per_eV_per_atom_of_its_element": {"Ba 5d": 0.49, "Pt 5d": 0.16, "Al 3p": 0.44}}, "ground_state": {"method": "r²SCAN", "program": "our DFT code", "energy_above_hull_meV_per_atom": 0, "magnetic_order": "none"}, "notes_on_the_results": {"notes": ["Within 1.5 eV of the Fermi level the density of states, per eV and atom and averaged over about 0.1 eV, is highest (0.66) at +1.00 eV. Within 1.5 eV of the Fermi level it is lowest (0.29) at −0.45 eV."]}, "run_times": {"this_property": ["Our DFT code, r²SCAN single point with density of states, 2 runs (20 atoms, 150 k-points, 640-point k-mesh for the density of states): 90 to 98 s each on 16 vCPUs (AMD EPYC).", "Of these, the runs added for the analysis of the shells (methods run: r²SCAN) used 24 vCPU-minutes.", "Of these, the runs added for the analysis of the Fermi level (methods run: r²SCAN) used 26 vCPU-minutes.", "A calculation may also rest on runs that weren't added for it."]}}